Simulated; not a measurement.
{"formula": "Ag2CdGeTeSe3", "space_group": "Cm", "property": "point defect", "of": {"defect": "Co on Ge's site"}, "method": {"name": "HSE06 supercell at one k-point, with the atoms held where r²SCAN+rVV10 left them after a search in PBEsol, and corrected for its size", "program": "VASP 6.6.1, with our DFT code for the band gap and the permittivities, and pydefect 0.10.1 for the correction", "known_error": "Twelve levels of V to Ni in five semiconductors, none an oxide or halide, lay 0.2 eV too near the valence band on average and up to 0.75."}, "notes": ["Only the nearest neighbours are listed, so longer bonds may be left out.", "The remaining notes are on the crystal's structure and ground state.", "r²SCAN+rVV10 puts Cu's and Ag's filled d levels too high, so such a compound's gap is typically 0.6 to 1.1 eV too narrow, and can close."], "caution": "Some of these results are doubtful; see the notes after them.", "values": {"host_band_gap_eV": 0.7, "stable_charges": [0, -1, -2], "transition_levels": [{"charges": "0/-1", "above_valence_band_eV": 0.23, "below_conduction_band_eV": 0.47}, {"charges": "-1/-2", "above_valence_band_eV": 0.57, "below_conduction_band_eV": 0.13}]}, "structure": {"cell": {"a": 8.529, "b": 8.358, "c": 7.38, "beta": 124.12}, "sites": [["Ag", "4b", 0, 0.2287, 0], ["Cd", "2a", 0.4705, 0, 0.4801], ["Ge", "2a", 0.9653, 0, 0.4816], ["Te", "2a", 0.3313, 0, 0.7476], ["Se", "2a", 0.8499, 0, 0.7087], ["Se", "4b", 0.3644, 0.2721, 0.2451]], "relaxed_in": "r²SCAN+rVV10", "starting_structure": "a calculated one from the Open Quantum Materials Database"}, "ground_state": {"method": "r²SCAN+rVV10", "program": "our DFT code", "energy_above_hull_meV_per_atom": 40, "magnetic_order": "none"}, "notes_on_the_results": {"notes": ["Charges from +1 to −3 were calculated, in a supercell of 48 atoms whose images lie 11.2 Å apart. There, at one mean-value k-point, away from Γ, VASP relaxed 27 defect structures with PBEsol, and then, with r²SCAN+rVV10, the best at each charge that the defect held. A relaxation stops, often at its first step in the second functional, once it is predicted to gain under 4 meV more in the first or 8 meV in the second, and that gain is counted. One that runs out of steps may have up to 50 meV left. The size correction (after Kumagai and Oba) uses a static permittivity of 10.6 to 11.8 by axis, from our DFT code's perturbation theory with r²SCAN. That functional gives this crystal a direct gap of only 0.20 eV, so the permittivity is a rough one, from a coarse k-mesh that avoids the points of high symmetry.", "VASP then ran HSE06 on four of the defect's structures and on the perfect cell, with the atoms held. Those are the states that were stable in r²SCAN or might become so, with any other spin that lay lowest in PBEsol but that neither of the two could hold, and the hybrid hasn't tested any other charge. The valence-band top is the perfect cell's highest level, moved by r²SCAN's step from its k-point to the true top, and the gap of 0.7 eV is HSE06's by our DFT code. These values leave out spin–orbit coupling, which narrows the ground state's gap by 0.05 eV.", "As the Fermi level rises through the gap, the defect's charge goes from 0 to −1, then −2. (0/−1) lies 0.23 eV above the valence-band top and 0.47 eV below the conduction-band bottom. (−1/−2) lies 0.57 eV above the valence-band top and 0.13 eV below the conduction-band bottom. No positive state was found to be stable in the gap.", "Counting from the valence-band top, the study from r²SCAN+rVV10's energies, in the same gap, has (0/−1) at 0.42 eV. Not all of that study's levels are settled.", "At a charge of −1, with four unpaired electrons and 72% of the atoms' spin on one Co, it has 3 Se at 2.32 to 2.36 Å and 1 Te at 2.55 Å, where Ge had 3 Se at 2.39 Å and 1 Te at 2.59 Å. At a charge of −2, with three unpaired electrons and 91% of the atoms' spin on one Co, it has 3 Se at 2.36 Å and 1 Te at 2.59 Å, where Ge had 3 Se at 2.39 Å and 1 Te at 2.59 Å. At a charge of 0, with three unpaired electrons and 67% of the atoms' spin on one Co, it has 3 Se at 2.31 to 2.34 Å and 1 Te at 2.54 Å, where Ge had 3 Se at 2.39 Å and 1 Te at 2.59 Å.", "In HSE06 some of the charge is in a band at a charge of +1, so that state is left out.", "At a charge of 0, HSE06 leaves a force of 1.1 eV/Å, net of any in the perfect cell, on an atom, so that state might gain up to some tenths of an eV by relaxing.", "Where Co has a partly filled d or f shell, its levels are less sure, since its structures and spins come from semilocal functionals, and a hybrid too can misplace such a shell. That near the conduction-band bottom, and at so high a charge, (−1/−2) may not lie in the gap at all, given the error of the correction for the cell's size."]}, "run_times": {"this_property": ["Our DFT code, r²SCAN single point, 2 runs (8 atoms): 15 s (45 k-points) and 33 s (180 k-points) on 4 vCPUs (Intel Xeon).", "Our DFT code, r²SCAN single point with band energies (8 atoms, 96 k-points, bands at 194 k-points): 19 s on 16 vCPUs (AMD EPYC).", "Our DFT code, r²SCAN single point with band energies, 3 runs (8 atoms): from 17 s (96 k-points, bands at 5 k-points) to 20 s (100 k-points, bands at 4 k-points) on 4 vCPUs, summing to 56 s.", "Our DFT code, HSE06 single point with band energies, 2 runs (8 atoms, 75 k-points): 2.3 min (bands at 1 k-point) and 3.0 min (bands at 5 k-points) on 16 vCPUs (AMD EPYC).", "Our DFT code, HSE06 single point (8 atoms, 75 k-points): 2.0 min on 16 vCPUs (AMD EPYC).", "Our DFT code, r²SCAN DFPT permittivity and Born charges with their ground state (8 atoms, 36 k-points): 2.0 min on 16 vCPUs (AMD EPYC).", "Our DFT code, r²SCAN DFPT Γ-point phonons with their ground state (8 atoms, 36 k-points): 11 min on 16 vCPUs (AMD EPYC).", "pydefect, finite-size charge corrections, 31 runs: 2 to 3 s each on 4 vCPUs (AMD EPYC), summing to 74 s.", "Its runs, timed or not, include those on the perfect crystal, and the semilocal search for the defect's structures."]}}